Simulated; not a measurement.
{"formula": "PbO2", "space_group": "Pnma", "property": "Seebeck coefficient against doping and temperature", "of": {"carriers": "holes"}, "method": {"name": "Boltzmann equation at a constant relaxation time, on HSE06's bands with spin–orbit coupling, as our own script fitted them to its levels and r²SCAN's", "program": "The DFT code and BoltzTraP2 26.3.1", "known_error": "In our tests on five undoped semimetals at 300 K, it had the wrong sign in two, and missed the measured coefficients by 8 to 79 μV/K, while it gave another, Fe₂VAl, a false gap of about 1 eV. In later tests with the DFT code on ScAs and WSi₂, whose bands overlap by over 1 eV, it had the right signs, and missed their small coefficients by up to 7 μV/K. Our only test on a doped crystal whose bands overlap by over 0.1 eV in r²SCAN was Cu₃SbSe₄, which is really a semiconductor, and there it missed measured coefficients by up to 370 μV/K."}, "notes": ["BoltzTraP2 interpolated the bands from 178 k-points that symmetry leaves distinct, and misses further points near the edges by about 3 meV.", "The undoped values hang on the gap, and the coefficient above all on the assumption that electrons and holes have the same relaxation time. At 300 K they hold only for a perfect crystal, since a real one's defects can outnumber so few carriers. At 300 K the coefficient can be tens of μV/K off, since the sums count no state over 18 kT from the Fermi level.", "Each mass is that of one parabolic band with as many holes and the same conductivity or Seebeck coefficient. Those are of the holes alone, and count the undoped crystal's own among them.", "The values without an axis are for grains of all orientations side by side.", "While one sign of carrier conducts, the coefficient depends on how the relaxation time changes with energy, and not on its length. The second set of values has scattering in proportion to the density of states, which in doped crystals missed measurements by more, nearly always falling short, and sometimes had the wrong sign.", "Doping only moves the Fermi level in the static crystal's bands, which is crude at 10²¹ per cm³. Phonon drag and polarons are left out, and whether the crystal can be so doped or so heated isn't calculated."], "caution": "Some of these results are doubtful; see the notes after them.", "structure": {"cell": {"a": 8.089, "b": 3.512, "c": 5.632}, "sites": [["Pb", "4c", 0.1642, 0.25, 0.1501], ["O", "4c", 0.3641, 0.25, 0.8819], ["O", "4c", 0.39, 0.25, 0.3957]], "relaxed_in": "r²SCAN", "starting_structure": "a calculated one from the Materials Project"}, "values": {"net_doping_per_cm3": [1e+18, 1e+19, 1e+20, 1e+21], "seebeck_coefficient_microvolt_per_K": {"300 K": [721, 523, 331, 172], "600 K": [-268, 538, 458, 269], "900 K": [-218, -186, 396, 312]}, "seebeck_coefficient_with_scattering_by_density_of_states_microvolt_per_K": {"300 K": [591, 414, 223, 73], "600 K": [-376, -528, 14, 165], "900 K": [-188, -239, -392, -109]}, "seebeck_coefficient_by_axis_microvolt_per_K": {"a": {"300 K": [724, 526, 332, 159], "600 K": [-217, 547, 436, 245], "900 K": [-210, -164, 395, 289]}, "b": {"300 K": [700, 503, 310, 155], "600 K": [-280, 519, 444, 258], "900 K": [-224, -202, 377, 307]}, "c": {"300 K": [755, 558, 370, 231], "600 K": [-303, 546, 508, 316], "900 K": [-220, -193, 414, 343]}}, "conductivity_over_relaxation_time_1e18_per_ohm_m_s": {"300 K": [0.0083, 0.083, 0.81, 6.9], "600 K": [0.055, 0.066, 0.59, 5.6], "900 K": [0.88, 0.51, 0.54, 4.6]}, "conductivity_over_relaxation_time_by_axis_1e18_per_ohm_m_s": {"a": {"300 K": [0.012, 0.12, 1.1, 10], "600 K": [0.053, 0.081, 0.75, 7.0], "900 K": [0.81, 0.48, 0.6, 5.2]}, "b": {"300 K": [0.0089, 0.089, 0.86, 6.7], "600 K": [0.053, 0.061, 0.55, 5.1], "900 K": [0.88, 0.5, 0.48, 4.1]}, "c": {"300 K": [0.0044, 0.044, 0.43, 4.1], "600 K": [0.058, 0.055, 0.48, 4.9], "900 K": [0.96, 0.55, 0.54, 4.7]}}, "undoped_seebeck_coefficient_microvolt_per_K": {"300 K": -721, "600 K": -334, "900 K": -217}, "undoped_seebeck_coefficient_with_scattering_by_density_of_states_microvolt_per_K": {"300 K": -736, "600 K": -309, "900 K": -182}, "undoped_seebeck_coefficient_by_axis_microvolt_per_K": {"a": {"300 K": -684, "600 K": -318, "900 K": -209}, "b": {"300 K": -715, "600 K": -339, "900 K": -222}, "c": {"300 K": -761, "600 K": -341, "900 K": -218}}, "undoped_conductivity_over_relaxation_time_1e18_per_ohm_m_s": {"300 K": 0.00028, "600 K": 0.11, "900 K": 0.96}, "undoped_conductivity_over_relaxation_time_by_axis_1e18_per_ohm_m_s": {"a": {"300 K": 0.00027, "600 K": 0.1, "900 K": 0.87}, "b": {"300 K": 0.00026, "600 K": 0.11, "900 K": 0.95}, "c": {"300 K": 0.0003, "600 K": 0.12, "900 K": 1.0}}, "undoped_carriers_of_each_sign_per_cm3": {"300 K": 1200000000000000.0, "600 K": 5.4e+17, "900 K": 5.2e+18}, "fermi_level_below_the_valence_band_top_eV": {"300 K": [-0.15, -0.09, -0.03, 0.05], "600 K": [-0.36, -0.25, -0.13, -0.01], "900 K": [-0.49, -0.43, -0.27, -0.08]}, "conductivity_mass_in_electron_masses": {"300 K": [3.4, 3.4, 3.5, 4.1], "600 K": [4.7, 4.7, 4.8, 5.0], "900 K": [5.9, 5.9, 5.9, 6.1]}, "seebeck_mass_in_electron_masses": {"300 K": [5.8, 5.9, 6.0, 7.5], "600 K": [8.2, 8.2, 8.2, 8.6], "900 K": [8.1, 8.1, 8.1, 8.2]}, "highest_power_factor_over_relaxation_time_1e10_W_per_m_K2_s": {"300 K": 21, "600 K": 41, "900 K": 45}, "doping_at_that_power_factor_per_cm3": {"300 K": 1e+21, "600 K": 1e+21, "900 K": 1e+21}, "seebeck_coefficient_at_that_power_factor_microvolt_per_K": {"300 K": 172, "600 K": 269, "900 K": 312}, "gap_of_these_bands_eV": 0.5}, "ground_state": {"method": "r²SCAN", "program": "dft", "energy_above_hull_meV_per_atom": 65, "magnetic_order": "none"}, "notes_on_the_results": {"notes": ["The bands are r²SCAN's, corrected by a fit to HSE06's own levels at 54 k-points. Near the edges the fit misses a point that is left out of it by about 10 meV, on average.", "The bands have a gap of 0.50 eV, against an overlap of 0.11 eV in r²SCAN with spin–orbit coupling. HSE06 was made self-consistent on a thin k-mesh, which can widen a narrow gap by about 0.05 eV.", "Within 0.3 eV of their top, the valence bands have maxima at a point near k = (0, 0.43, 0) (2 valleys), at a point near k = (0.5, 0.3, 0) (2 valleys, 0.12 eV lower), at the zone-boundary point k = (0, 0.5, 0.5) (one valley, shared by 2 bands, 0.14 eV lower), at the zone-boundary point k = (0.5, 0.5, 0) (one valley, 0.15 eV lower) and further off at other points. Here k is in the reciprocal axes of the conventional cell. Near the valence band's top the fit misses one of HSE06's own levels by 37 meV, so a valley there may be only the fit's, and the holes' masses and coefficients may be well off. Valleys with a barrier of under 15 meV between them count as one.", "If the real crystal has a gap, even HSE06 may leave it too narrow or closed, since the structure was relaxed without one, which can move the bonds that set it.", "The undoped crystal's own electrons and holes change the coefficient by 10 μV/K or more up to 10¹⁹ per cm³ at 600 K and up to 10²⁰ at 900 K, and the second set's often at heavier doping and lower temperature too. Those values, of which some even have their sign reversed, hang on the gap, and on giving electrons and holes the same relaxation time.", "The highest power factor is sought among the dopings of 10¹⁷ to 10²¹ per cm³ that give the coefficient the carriers' own sign, and leave the Fermi level within 0.5 eV of the gap. At 300, 600 and 900 K it is still rising at one of those limits.", "The remaining notes are on the crystal's structure and ground state.", "The crystal lies 65 meV per atom above another structure of this formula, a measured one (COD 9014175) in space group P4_2/mnm.", "The ground state's bands, in r²SCAN, touch or overlap only slightly, and that functional can close a real gap."]}, "run_times": {"this_property": ["r²SCAN+SOC single point with band energies, 7 runs (12 atoms, 336 k-points): from 16 s (bands at 16 k-points) to 35 s (bands at 115 k-points) on 16 vCPUs (AMD EPYC), summing to 2.9 min.", "Gaussian-process model of a hybrid's correction to the bands, 4 runs: 2 s each on 4 vCPUs (AMD EPYC), summing to 8 s.", "HSE06+SOC single point with band energies, 3 runs (12 atoms, 30 k-points, light settings): from 76 s (bands at 12 k-points) to 1.8 min (bands at 18 k-points) on 16 vCPUs (AMD EPYC), summing to 4.5 min.", "BoltzTraP2, band interpolation and Boltzmann transport (12 atoms, 12 bands, 178 irreducible k-points): 14 s on 4 vCPUs (AMD EPYC).", "BoltzTraP2, band interpolation and search for valleys (12 atoms, 12 bands, 178 irreducible k-points): 11 s on 4 vCPUs (AMD EPYC).", "Together these used 2.0 vCPU-hours."]}}